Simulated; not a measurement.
{"formula": "BaBiSe2F", "space_group": "P4/nmm", "property": "large polarons", "method": {"name": "r²SCAN+rVV10, by Fröhlich's model and Feynman's solution of it, from the band masses, the Born charges and the vibrations at Γ, with the response to a field in r²SCAN", "program": "dft", "known_error": "In our tests on six simple semiconductors and halides, the electrons' coupling lay within 20% of the value that follows from measurements in five (listed by Devreese, arXiv:cond-mat/0004497) and was half of it in CuCl (whose measured phonon we took from memory), and holes, edges of d or f bands and compounds of Pb, Bi or Po weren't tested."}, "notes": ["The values leave out spin–orbit coupling.", "The remaining notes are on the crystal's structure and ground state.", "The ground state's two gaps alone don't show whether spin–orbit coupling has inverted the bands.", "Without spin–orbit coupling, the gap in r²SCAN+rVV10 of a compound of Pb, Bi or Po can be far wider than the real one, as it is in PbTe and Bi₂Te₃.", "With spin–orbit coupling a gap in r²SCAN+rVV10 is usually too narrow, unless the bands are inverted, so it needn't be nearer the real one than the gap without."], "caution": "Some of these results are doubtful; see the notes after them.", "values": {"electron_frohlich_coupling": null, "electron_polaron_binding_meV": null, "electron_polaron_mass_m_e": null, "hole_frohlich_coupling": null, "hole_polaron_binding_meV": null, "hole_polaron_mass_m_e": null, "mean_longitudinal_polar_phonon_meV": null}, "structure": {"origin_choice": 2, "cell": {"a": 4.263, "c": 14.737}, "sites": [["Ba", "2c", 0.25, 0.25, 0.1048], ["Bi", "2c", 0.25, 0.25, 0.6254], ["Se", "2c", 0.25, 0.25, 0.3952], ["Se", "2c", 0.25, 0.25, 0.8023], ["F", "2a", 0.75, 0.25, 0]], "relaxed_in": "r²SCAN+rVV10", "starting_structure": "a calculated one, made by putting other elements into a structure from the Materials Project or the Crystallography Open Database and relaxing it with the learned potential PET-OMat"}, "ground_state": {"method": "r²SCAN+rVV10", "program": "dft", "energy_above_hull_meV_per_atom": 26, "magnetic_order": "none"}, "notes_on_the_results": {"notes": ["A vibration at Γ is imaginary, at 76i cm⁻¹, so the crystal would distort. That vibration's kinetic energy is 70% Se and 30% Bi. The model can't be solved with that vibration. ε∞, which doesn't depend on the vibrations, is 13.15."]}, "run_times": {"this_property": ["r²SCAN+rVV10 finite-difference Γ-point phonons with their ground state (10 atoms, 100 k-points): 64 s on 16 vCPUs (Intel Xeon).", "r²SCAN DFPT permittivity and Born charges with their ground state (10 atoms, 100 k-points, 588-point k-mesh for the density and further k-points of its own for the field's response): 60 s on 16 vCPUs (AMD EPYC).", "r²SCAN+rVV10 single point with band energies, 2 runs (10 atoms, 100 k-points, bands at 99 k-points): 11 to 12 s each on 16 vCPUs (Intel Xeon).", "r²SCAN+rVV10 single point with band energies, 5 runs (10 atoms, 100 k-points): from 5 s to 6 s (both of those: bands at 3 k-points) on 4 vCPUs (AMD EPYC), summing to 29 s.", "Together these used 41 vCPU-minutes."]}}